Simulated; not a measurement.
{"material": "amorphous Ti₀.₉Ba₀.₁O₁.₉ on GaN", "family": "amorphous insulators on GaN and silicon carbide", "design": {"channel": "GaN", "host": "Ti", "guest": "Ba", "share": 0.1, "nitrogen": 0}, "what": "one cell of amorphous Ti₀.₉Ba₀.₁O₁.₉", "formula": "Ba4Ti32O68", "method": "Quenched from the melt with the learned potential PET-MAD, which also gave the vibrations, and relaxed with its cell in r²SCAN (our DFT code). The gap with vibrations is from one snapshot, so its difference from the gap at rest is noisy. A gap is at Γ. It passes over one filled level for every 20 anions, and up to as many empty ones that are spread over fewer than ten atoms. The number of empty levels that are passed over is 0 in r²SCAN, 0 in HSE06, and in dielectric-dependent PBE0 0 at rest and 1 in the snapshot. So those four gaps may not all end on the same level. With no empty level passed over in each, and the same filled ones, the gaps would be 3.37, 4.56, 5.02 and 4.56 eV. Our DFT code is version 0.2.0, and VASP is version 6.6.1, in our patched build r10. PET-MAD gives forces in two ways, as the gradient of its energy and by a quicker direct prediction, which needn't agree with it. This cell was quenched with the gradient, and the glasses in the method's own check against measurements with the direct forces. The optical permittivity is from r²SCAN in VASP.", "check_against_measurements": {"summary": "Barriers for holes were compared with 18 photoemission values from three groups, mostly of simple oxides on GaN. A change of insulator within one group's values was 0.63 eV off, against 1.03 eV for predicting no change, but among the metal oxides alone it was hardly better than predicting no change. Barriers for electrons failed the same check (1.6 eV off, no better than no change), and oxynitrides, the interface's own dipole and the other properties are unchecked.", "properties": {"barrier for holes": {"bar": "missed, with an error in a change of 0.63 eV, where 0.5 was allowed and predicting no change gives 1.03", "least_change_taken_as_resolved": "0.65 eV"}}, "failed": {"barrier for electrons": "an error in a change of 1.63 eV, against a bar of 0.50 and 1.60 for predicting no change"}}, "known_limit": "Against 12 measured cases on GaN and SiC, ten of this method's conduction edges were within about 0.8 eV, as often high as low. MgO's was about 3 eV too low, and that of an oxide of Al and Ti 1.5 eV too high. So a change in the barrier for electrons between insulators was no better than predicting none.", "caveats": ["By our own rule, a cell is partly crystallised if its cations' strongest Bragg peak is over half a perfect crystal's. Glassy ones have 0.15 to 0.4 of it, and some lie between.", "The hybrid's gaps of these glasses can miss those of real films by about 2 eV either way. Silica's is 9.9 eV against a measured 8.9 (Afanas'ev and Stesmans, 2000), and MgO's barriers on GaN are 2.3 eV for holes and 0.1 for electrons, against a measured 1.2 and 2.8 (Supardan and colleagues, 2019)."], "quench_ps": 13.8, "partly_crystallised": false, "density_g_cm3": 3.771, "optical_permittivity_zz": 4.588, "gap_ev": {"r2scan": 3.369, "hse06": 4.557, "dielectric_dependent_pbe0": 5.017, "dielectric_dependent_pbe0_with_vibrations": 4.704}, "cations": {"Ba": {"anions_around": 7.25, "median_bond_angstrom": 2.744}, "Ti": {"anions_around": 5.375, "median_bond_angstrom": 1.918}}, "largest_force_left_ev_angstrom": 0.021, "structure_from_learned_potential": {"lattice_angstrom": [[11.204, 0.0, 0.0], [0.0, 11.204, 0.0], [0.0, 0.0, 11.204]], "sites_fractional": [["O", 0.1201, 0.8875, 0.9651], ["O", 0.3336, 0.7429, 0.0583], ["O", 0.5657, 0.8681, 0.0407], ["O", 0.0363, 0.844, 0.1997], ["O", 0.1927, 0.9827, 0.7123], ["O", 0.9806, 0.2232, 0.328], ["Ti", 0.6575, 0.2948, 0.5204], ["Ti", 0.0738, 0.9829, 0.0944], ["Ti", 0.7745, 0.5766, 0.4242], ["O", 0.0157, 0.6748, 0.0219], ["Ti", 0.4735, 0.4982, 0.5731], ["O", 0.9744, 0.6045, 0.8177], ["O", 0.9348, 0.9012, 0.4262], ["Ti", 0.0915, 0.8487, 0.3665], ["Ti", 0.2928, 0.0172, 0.3221], ["O", 0.9406, 0.4938, 0.1438], ["Ti", 0.091, 0.1094, 0.7023], ["O", 0.2252, 0.1616, 0.5923], ["O", 0.6442, 0.6969, 0.9128], ["O", 0.9328, 0.3989, 0.6471], ["Ti", 0.5465, 0.224, 0.7494], ["Ti", 0.4234, 0.7228, 0.6923], ["Ti", 0.5468, 0.4138, 0.3019], ["O", 0.6237, 0.3771, 0.0523], ["O", 0.6496, 0.8844, 0.2814], ["O", 0.5625, 0.279, 0.3851], ["Ti", 0.043, 0.4814, 0.2768], ["O", 0.6998, 0.4654, 0.2672], ["O", 0.683, 0.4692, 0.5084], ["O", 0.1916, 0.7262, 0.8263], ["Ba", 0.1471, 0.4949, 0.6963], ["O", 0.5534, 0.6366, 0.6502], ["O", 0.2128, 0.4502, 0.2933], ["O", 0.789, 0.061, 0.3603], ["Ti", 0.4823, 0.0121, 0.0711], ["O", 0.2582, 0.8566, 0.3394], ["Ti", 0.6713, 0.2129, 0.0235], ["O", 0.2914, 0.2951, 0.0356], ["O", 0.8448, 0.6554, 0.552], ["Ba", 0.6122, 0.9525, 0.4979], ["O", 0.6682, 0.2078, 0.8632], ["O", 0.0956, 0.4205, 0.927], ["O", 0.5088, 0.1818, 0.0436], ["Ti", 0.7666, 0.4648, 0.1076], ["Ti", 0.8517, 0.9358, 0.7691], ["Ti", 0.9515, 0.3307, 0.5125], ["Ba", 0.3319, 0.6532, 0.2746], ["O", 0.4208, 0.7576, 0.8526], ["O", 0.8041, 0.2664, 0.4761], ["O", 0.8301, 0.4527, 0.9463], ["Ti", 0.333, 0.0232, 0.6305], ["O", 0.0426, 0.1462, 0.0203], ["Ti", 0.7135, 0.836, 0.961], ["Ti", 0.9599, 0.2118, 0.1641], ["O", 0.3419, 0.5982, 0.6203], ["O", 0.1467, 0.2208, 0.811], ["O", 0.1959, 0.0345, 0.1686], ["O", 0.8782, 0.833, 0.9049], ["O", 0.4513, 0.3245, 0.8528], ["O", 0.2789, 0.2135, 0.3262], ["O", 0.4331, 0.1053, 0.7246], ["O", 0.4486, 0.5316, 0.9814], ["Ti", 0.2619, 0.3229, 0.2077], ["Ti", 0.9304, 0.7947, 0.5597], ["O", 0.6871, 0.0624, 0.1014], ["O", 0.3618, 0.9748, 0.9709], ["O", 0.1219, 0.3589, 0.4993], ["O", 0.7638, 0.624, 0.1012], ["O", 0.988, 0.8247, 0.7132], ["Ti", 0.0376, 0.7582, 0.8629], ["Ti", 0.257, 0.278, 0.487], ["O", 0.4098, 0.8674, 0.6232], ["O", 0.1149, 0.0171, 0.3878], ["O", 0.9334, 0.0458, 0.1829], ["O", 0.3723, 0.04, 0.4663], ["O", 0.8059, 0.8356, 0.131], ["O", 0.096, 0.3204, 0.1518], ["Ti", 0.4532, 0.3674, 0.0025], ["O", 0.6308, 0.1634, 0.6151], ["O", 0.9904, 0.1486, 0.5572], ["Ti", 0.6808, 0.7283, 0.2356], ["O", 0.4699, 0.5119, 0.4089], ["Ti", 0.9741, 0.5216, 0.9612], ["O", 0.9314, 0.468, 0.3972], ["O", 0.8189, 0.2718, 0.1129], ["O", 0.5666, 0.3722, 0.6596], ["O", 0.8453, 0.6796, 0.3002], ["O", 0.0733, 0.6371, 0.2686], ["Ti", 0.7676, 0.9835, 0.2192], ["Ti", 0.143, 0.2685, 0.9651], ["Ti", 0.9379, 0.7092, 0.1677], ["Ti", 0.9543, 0.0803, 0.412], ["O", 0.701, 0.9448, 0.8426], ["Ba", 0.7482, 0.5367, 0.7431], ["O", 0.4229, 0.3903, 0.193], ["O", 0.0816, 0.7509, 0.495], ["O", 0.8017, 0.897, 0.6186], ["O", 0.3561, 0.3734, 0.5664], ["O", 0.952, 0.0623, 0.7766], ["Ti", 0.497, 0.686, 0.0024], ["O", 0.5423, 0.6665, 0.1643], ["Ti", 0.2848, 0.8299, 0.9364], ["O", 0.4233, 0.0084, 0.2205], ["O", 0.6484, 0.6776, 0.3887]]}, "structure_after_r2scan": {"lattice_angstrom": [[11.134, -0.11, -0.178], [-0.11, 11.09, -0.284], [-0.178, -0.284, 11.314]], "sites_fractional": [["O", 0.1167, 0.8885, 0.965], ["O", 0.3337, 0.7475, 0.0514], ["O", 0.5623, 0.8684, 0.0333], ["O", 0.0308, 0.851, 0.1965], ["O", 0.1864, 0.9753, 0.7118], ["O", 0.9736, 0.2205, 0.3367], ["Ti", 0.6577, 0.2912, 0.522], ["Ti", 0.0651, 0.9819, 0.0957], ["Ti", 0.7615, 0.581, 0.4092], ["O", 0.0134, 0.679, 0.0236], ["Ti", 0.4812, 0.4958, 0.571], ["O", 0.9821, 0.5912, 0.8212], ["O", 0.9354, 0.8964, 0.4229], ["Ti", 0.0922, 0.8436, 0.3658], ["Ti", 0.2889, 0.0241, 0.3151], ["O", 0.944, 0.5056, 0.1452], ["Ti", 0.0875, 0.1039, 0.7082], ["O", 0.2235, 0.1649, 0.6197], ["O", 0.6373, 0.6885, 0.9075], ["O", 0.9664, 0.4115, 0.6431], ["Ti", 0.5493, 0.2249, 0.7462], ["Ti", 0.4277, 0.7253, 0.6856], ["Ti", 0.554, 0.4169, 0.3192], ["O", 0.6223, 0.381, 0.0412], ["O", 0.6418, 0.8859, 0.2756], ["O", 0.5687, 0.2723, 0.3767], ["Ti", 0.0505, 0.496, 0.2772], ["O", 0.7034, 0.469, 0.2622], ["O", 0.6548, 0.4704, 0.4853], ["O", 0.187, 0.7221, 0.8275], ["Ba", 0.1805, 0.4636, 0.7259], ["O", 0.5613, 0.6463, 0.6438], ["O", 0.218, 0.4714, 0.2886], ["O", 0.7863, 0.062, 0.3643], ["Ti", 0.4822, 0.0149, 0.0735], ["O", 0.2603, 0.863, 0.3376], ["Ti", 0.6682, 0.2129, 0.0213], ["O", 0.29, 0.2942, 0.045], ["O", 0.8434, 0.6513, 0.5413], ["Ba", 0.6082, 0.9455, 0.4959], ["O", 0.6664, 0.2, 0.8616], ["O", 0.1011, 0.4193, 0.9469], ["O", 0.5063, 0.1851, 0.0432], ["Ti", 0.7657, 0.4636, 0.1012], ["Ti", 0.8474, 0.9274, 0.7672], ["Ti", 0.9729, 0.3383, 0.5075], ["Ba", 0.3482, 0.6646, 0.2707], ["O", 0.4171, 0.7603, 0.8458], ["O", 0.8096, 0.2849, 0.4991], ["O", 0.8306, 0.4485, 0.944], ["Ti", 0.3259, 0.0209, 0.6327], ["O", 0.031, 0.143, 0.028], ["Ti", 0.7079, 0.8329, 0.9543], ["Ti", 0.956, 0.215, 0.1738], ["O", 0.3479, 0.5878, 0.628], ["O", 0.1413, 0.2159, 0.8271], ["O", 0.1925, 0.0396, 0.1693], ["O", 0.8722, 0.8269, 0.9036], ["O", 0.446, 0.3188, 0.8492], ["O", 0.2836, 0.2209, 0.3229], ["O", 0.4363, 0.0973, 0.7269], ["O", 0.4319, 0.5272, 0.9763], ["Ti", 0.2707, 0.334, 0.2153], ["Ti", 0.9326, 0.7923, 0.5552], ["O", 0.6794, 0.0652, 0.1005], ["O", 0.3589, 0.9816, 0.9706], ["O", 0.145, 0.3422, 0.497], ["O", 0.7668, 0.6256, 0.0961], ["O", 0.979, 0.8123, 0.7154], ["Ti", 0.0333, 0.7519, 0.8632], ["Ti", 0.2759, 0.2497, 0.4961], ["O", 0.4025, 0.864, 0.6088], ["O", 0.1145, 0.0201, 0.3848], ["O", 0.9235, 0.0472, 0.1813], ["O", 0.3554, 0.0679, 0.4721], ["O", 0.8004, 0.8366, 0.1322], ["O", 0.0938, 0.3211, 0.1642], ["Ti", 0.4484, 0.3644, 0.0005], ["O", 0.622, 0.1596, 0.6073], ["O", 0.9919, 0.1445, 0.562], ["Ti", 0.6802, 0.731, 0.2256], ["O", 0.4495, 0.51, 0.4138], ["Ti", 0.9767, 0.5194, 0.9644], ["O", 0.9493, 0.4675, 0.3939], ["O", 0.8162, 0.2789, 0.1156], ["O", 0.5912, 0.3764, 0.6666], ["O", 0.8392, 0.6802, 0.2992], ["O", 0.072, 0.6603, 0.2777], ["Ti", 0.7606, 0.988, 0.2194], ["Ti", 0.1361, 0.2636, 0.9802], ["Ti", 0.9341, 0.709, 0.1664], ["Ti", 0.9566, 0.0751, 0.4161], ["O", 0.6943, 0.9339, 0.8343], ["Ba", 0.7625, 0.5407, 0.7349], ["O", 0.4322, 0.3962, 0.1987], ["O", 0.0878, 0.7617, 0.5003], ["O", 0.8032, 0.8957, 0.6114], ["O", 0.3834, 0.35, 0.5715], ["O", 0.9461, 0.0572, 0.7786], ["Ti", 0.4892, 0.6842, 0.9916], ["O", 0.5434, 0.6669, 0.1499], ["Ti", 0.2813, 0.8325, 0.9332], ["O", 0.4229, 0.0125, 0.2213], ["O", 0.6382, 0.6803, 0.3792]]}, "run_times": ["r²SCAN and HSE06 on the channel's crystal in our DFT code (4 atoms): 11 s on 16 vCPUs (Intel Xeon).", "melt and quench of the insulator on the channel with PET-MAD, 10 runs (287 atoms): 811 to 1,988 s each on 16 vCPUs (AMD EPYC, Intel Xeon).", "r²SCAN relaxation of the stack in our DFT code, 10 runs (377 atoms): 428 to 2,160 s each on 16 vCPUs (AMD EPYC, Intel Xeon).", "melt, quench and vibrations of the glass with PET-MAD, on its energy's gradient, 6 runs (104 atoms): 2,004 to 4,101 s each on 4 vCPUs (AMD EPYC, Intel Xeon).", "r²SCAN relaxation of the glass in our DFT code, 6 runs (104 atoms): 92 to 647 s each on 16 vCPUs (AMD EPYC, Intel Xeon).", "levels of the glass in our DFT code, once with HSE06 and twice with dielectric-dependent PBE0, 6 runs (104 atoms): 461 to 753 s each on 16 vCPUs (AMD EPYC, Intel Xeon)."]}